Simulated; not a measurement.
{"formula": "La2Ni", "space_group": "C2/m", "property": "electric field gradients and quadrupole couplings", "method": {"name": "r²SCAN", "program": "our DFT code", "known_error": "In our tests on 74 crystals, none a known magnet or with a U, 83 quadrupole couplings lay typically 10% from the measured ones, but small ones can be far off, and in four salts with nearly degenerate d orbitals Fe's Mössbauer splittings were mostly 1.6 to 3 times too large."}, "notes": ["The gradients are for atoms at rest. Vzz is the tensor's principal value of largest size. A coupling is the size of eQVzz/h, for the isotope's tabulated quadrupole moment Q (Stone, IAEA, INDC(NDS)-0833, 2021). A site's number counts its element's sites in the structure's order.", "The gradient at Ni is less sure than the known error says. In our repeats of gradients over 0.3 × 10²¹ V/m² that passed our other checks, our DFT code's and VASP's sizes differed by over a quarter at 17 of 48 sites of Ni and 12 of 44 of Ir, against 4% of all others.", "The gradients are those of the magnetic state, whose order, uneven filling of the orbitals or slight distortion can give a site a gradient or an asymmetry that the structure's symmetry forbids. Where it makes a site's atoms differ, the largest is given. An NQR line leaves out the hyperfine field of that order, which would split it."], "caution": "Some of these results are doubtful; see the notes after them.", "structure": {"cell": {"a": 12.914, "b": 3.843, "c": 8.581, "beta": 127.3}, "sites": [["La", "4i", 0.0855, 0, 0.3958], ["La", "4i", 0.3289, 0, 0.922], ["Ni", "4i", 0.3756, 0, 0.3135]], "relaxed_in": "r²SCAN", "starting_structure": "a calculated one from the Alexandria database"}, "values": {"sites": {"La1": {"Vzz_1e21_V_per_m2": 5.23, "asymmetry": 0.55, "Vzz_axis": "at 45° to its shortest bond (to Ni)", "isotope": "139La", "quadrupole_coupling_size_MHz": 26.0, "highest_NQR_line_MHz": 5.4}, "La2": {"Vzz_1e21_V_per_m2": 1.94, "asymmetry": 0.41, "Vzz_axis": "at 79° to its shortest bond (to Ni)", "isotope": "139La", "quadrupole_coupling_size_MHz": 9.68, "highest_NQR_line_MHz": 2.04}, "Ni": {"Vzz_1e21_V_per_m2": 2.92, "asymmetry": 0.72, "isotope": "61Ni", "quadrupole_coupling_size_MHz": 11.5, "highest_NQR_line_MHz": 6.2}}}, "ground_state": {"method": "r²SCAN", "program": "our DFT code", "energy_above_hull_meV_per_atom": 17, "magnetic_order": "ferromagnetic", "kind_of_order_is_decided_in_this_method": false}, "notes_on_the_results": {"notes": ["At Ni, a coarser mesh of k-points may change the gradient by up to a quarter, or by 0.04 × 10²¹ V/m² where it is small.", "The remaining notes are on the crystal's structure and ground state.", "The magnetic order is undecided, since a rougher run with opposed spins, which are slight within the atomic spheres, ended near or below parallel spins and wasn't followed up. DFT often gives a metal weak moments that the real one lacks, so this one's may not be real."]}, "run_times": {"this_property": ["Our DFT code, r²SCAN single point with electric field gradients, 2 runs (6 atoms, spin-polarised): 82 s (1,080 k-points) and 2.5 min (2,430 k-points) on 16 vCPUs (AMD EPYC)."]}}